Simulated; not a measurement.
{"formula": "C12H12AgK5N2O22S4", "space_group": "P-1", "property": "spin–orbit splittings at the band edges", "method": {"name": "r²SCAN with spin–orbit coupling", "program": "dft", "known_error": "In our tests on 11 semiconductors with no atom heavier than tellurium, r²SCAN's split-off energies were typically 5% under the measured ones (in Carrier and Wei, arXiv:cond-mat/0403409), while its gaps are usually too narrow, and its spin splittings have had only one test against measurement (Sakano et al., arXiv:1205.3005)."}, "notes": ["The bands, and so the gap, were made self-consistent with spin–orbit coupling, with no atom moved.", "The crystal has an inversion, which with time reversal keeps every level twofold, so no band's spins are split.", "Coordinates of k are in the reciprocal axes of the conventional cell.", "The remaining notes are on the crystal's structure and ground state.", "r²SCAN+rVV10 puts Cu's and Ag's filled d levels too high, so such a compound's gap is typically 0.8 to 1.5 eV too narrow, and can close."], "caution": "Some of these results are doubtful; see the notes after them.", "values": {"r²SCAN_gap_without_the_coupling_eV": 2.1, "r²SCAN_gap_with_the_coupling_eV": 2.09, "valence_top_at": "zone-boundary point k = (0.5, 0, 0.5)", "conduction_bottom_at": "zone-boundary point k = (0.5, 0.5, 0.5)", "valence_spin_splitting_meV": 0, "valence_spin_splitting_coefficient_α_eV_Å": 0, "conduction_spin_splitting_meV": 0, "conduction_spin_splitting_coefficient_α_eV_Å": 0}, "structure": {"cell": {"a": 6.926, "b": 8.982, "c": 11.032, "alpha": 87.51, "beta": 84.58, "gamma": 77.68}, "sites": [["K", "1a", 0, 0, 0], ["K", "2i", 0.2406, -0.0082, 0.5296], ["K", "2i", 0.4131, 0.1178, 0.1944], ["Ag", "1c", 0, 0.5, 0], ["C", "2i", 0.2253, 0.5409, 0.598], ["C", "2i", 0.2182, 0.595, 0.7129], ["C", "2i", 0.3231, 0.3906, 0.5721], ["C", "2i", 0.312, 0.501, 0.805], ["C", "2i", 0.4054, 0.282, 0.6657], ["C", "2i", 0.3957, 0.3513, 0.7833], ["O", "2i", 0.0404, 0.1662, 0.3484], ["O", "2i", 0.0427, 0.2494, 0.1346], ["O", "2i", 0.0843, 0.808, 0.3645], ["O", "2i", 0.116, 0.593, 0.1596], ["O", "2i", 0.2158, 0.874, 0.7748], ["O", "2i", 0.2653, 0.4427, 0.3713], ["O", "2i", 0.3065, 0.8355, 0.1282], ["O", "2i", 0.3601, 0.1193, 0.9252], ["O", "2i", 0.4295, 0.2184, 0.4192], ["O", "2i", 0.4786, 0.1429, 0.651], ["O", "2i", 0.4625, 0.3327, 1.0111], ["N", "2i", 0.3388, 0.3485, 0.4488], ["H", "2i", 0.2057, 0.5106, 0.1981], ["H", "2i", 0.1706, 0.8392, 0.2981], ["H", "2i", 0.1577, 0.6136, 0.526], ["H", "2i", 0.0598, 0.7144, 0.335], ["H", "2i", 0.192, 0.6721, 0.1377], ["H", "2i", 0.3209, 0.5467, 0.8935], ["S", "2i", 0.0789, 0.7766, 0.7529], ["S", "2i", 0.4816, 0.2337, 0.9078]], "relaxed_in": "r²SCAN+rVV10", "starting_structure": "a measured one from the Crystallography Open Database"}, "ground_state": {"method": "r²SCAN+rVV10", "program": "dft", "energy_above_hull_meV_per_atom": 274, "magnetic_order": "none"}, "notes_on_the_results": {"notes": ["Without the coupling, the valence edge at the zone-boundary point k = (0.5, 0, 0.5) has three levels within 154 meV. With it, the second pair of levels there lies 100 meV lower than the first, and the third 134 meV lower. The closest fit to one threefold level has a split-off energy of under 1 meV. That doesn't count as a value, since the fit misses one of the levels by 16 meV.", "Without the coupling, the conduction edge isn't a threefold level that lies clear of the other bands, so it gets no split-off energy.", "The remaining notes are on the crystal's structure and ground state.", "Its volume ends 8% smaller than in the measured structure from which it began."]}, "run_times": {"this_property": ["r²SCAN single point, 2 runs (58 atoms): 11 s (18 k-points) and 31 s (72 k-points) on 16 vCPUs (AMD EPYC).", "r²SCAN single point with band energies, 2 runs (58 atoms, 18 k-points): 22 s (bands at 32 k-points) and 41 s (bands at 96 k-points) on 16 vCPUs.", "r²SCAN+SOC single point with band energies (58 atoms, 18 k-points, with a search for the band edges over many further k-points): 49 s on 16 vCPUs (AMD EPYC).", "Together these used 41 vCPU-minutes."]}}